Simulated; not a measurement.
{"formula": "Nb2S9", "space_group": "P-1", "property": "point defect", "of": {"defect": "N on S's site", "site": ["S", "2i", 0.0087, 0.5847, 0.7934]}, "method": {"name": "HSE06 supercell at one k-point, with the atoms held where r²SCAN+rVV10 left them after a search in PBEsol, and corrected for its size", "program": "VASP 6.6.1, with our DFT code for the band gap and the permittivities, and pydefect 0.10.1 for the correction"}, "notes": ["Only the nearest neighbours are listed, so longer bonds may be left out.", "The remaining notes are on the crystal's structure and ground state.", "The gap in r²SCAN+rVV10 is typically 20 to 30% too narrow, by our tests."], "structure": {"cell": {"a": 7.793, "b": 8.143, "c": 7.886, "alpha": 98.66, "beta": 91.12, "gamma": 94.31}, "sites": [["Nb", "2i", 0.0921, 0.1371, 0.1006], ["Nb", "2i", 0.4133, 0.3958, 0.3591], ["S", "2i", 0.0087, 0.5847, 0.7934], ["S", "2i", 0.0323, 0.8592, 0.1928], ["S", "2i", 0.0916, 0.3104, 0.4102], ["S", "2i", 0.1781, 0.0031, 0.8114], ["S", "2i", 0.2301, 0.4304, 0.084], ["S", "2i", 0.3503, 0.6933, 0.4632], ["S", "2i", 0.3978, 0.0927, 0.2061], ["S", "2i", 0.4258, 0.3343, 0.6635], ["S", "2i", 0.4398, 0.7371, 0.8947]], "relaxed_in": "r²SCAN+rVV10", "starting_structure": "a guess, made by putting other elements into another crystal's structure, and relaxing or resizing it with learned potentials"}, "values": {"host_band_gap_eV": 2.04, "stable_charges": [0, -1], "transition_levels": [{"charges": "0/-1", "above_valence_band_eV": 0.76, "below_conduction_band_eV": 1.28}]}, "ground_state": {"method": "r²SCAN+rVV10", "program": "our DFT code", "energy_above_hull_meV_per_atom": 26, "magnetic_order": "none"}, "notes_on_the_results": {"notes": ["Charges from +1 to −1 were calculated, in a supercell of 66 atoms whose images lie 11.2 Å apart. There, at one mean-value k-point, away from Γ, VASP relaxed 14 defect structures with PBEsol, and then, with r²SCAN+rVV10, the best at each charge that the defect held. A relaxation stops, often at its first step in the second functional, once it is predicted to gain under 4 meV more in the first or 8 meV in the second, and that gain is counted. One that runs out of steps may have up to 50 meV left. The size correction (after Kumagai and Oba) uses a static permittivity of 5.3 to 9.1 by axis. Of three sites it is on the one that is lowest at a charge of −1, by 0.13 and 0.40 eV in PBEsol. Its other charges were started only there, and on another site its levels may differ. Of the nine sites that S has, only three were calculated.", "VASP then ran HSE06 on two of the defect's structures and on the perfect cell, with the atoms held. Those are the states that were stable in r²SCAN or might become so, and the hybrid hasn't tested any other charge. The valence-band top is the perfect cell's highest level, moved by r²SCAN's step from its k-point to the true top, and the gap of 2.0 eV is HSE06's by our DFT code.", "As the Fermi level rises through the gap, the defect's charge goes from 0 to −1. (0/−1) lies 0.76 eV above the valence-band top and 1.28 eV below the conduction-band bottom. No positive state was found to be stable in the gap.", "Counting from the valence-band top, the study from r²SCAN+rVV10's energies, in the same gap, has (0/−1) at 0.46 eV.", "At a charge of −1, it has 2 S at 1.76 Å and 1 Nb at 2.14 Å, where S had 2 S at 2.11 Å and 1 Nb at 2.48 Å, and lies 0.3 Å off the site. At a charge of 0, with one unpaired electron and 72% of the atoms' spin on two Nb, it has 2 S at 1.75 Å and 1 Nb at 2.16 Å, where S had 2 S at 2.11 Å and 1 Nb at 2.48 Å, and lies 0.3 Å off the site."], "on_the_method": {"known_error": "Only two deep acceptors' levels were checked, which were 0.06 and 0.13 eV deeper than measured."}}, "run_times": {"this_property": ["Our DFT code, r²SCAN single point (22 atoms, 3×3×3 k-mesh): 8 s on 4 vCPUs (AMD EPYC).", "Our DFT code, r²SCAN single point (22 atoms, 90 k-points): 12 s on 16 vCPUs (AMD EPYC).", "Our DFT code, r²SCAN single point with band energies, 3 runs (22 atoms, 3×3×3 k-mesh): from 7 s (bands at 15 k-points) to 18 s (bands at 107 k-points) on 16 vCPUs (AMD EPYC), summing to 35 s.", "Our DFT code, HSE06 single point with band energies (22 atoms, 36 k-points, bands at 3 k-points): 4.4 min on 32 vCPUs (AMD EPYC).", "Our DFT code, r²SCAN single point with band energies (22 atoms, 48 k-points, bands at 4 k-points): 10 s on 16 vCPUs (AMD EPYC).", "Our DFT code, r²SCAN DFPT Γ-point phonons, permittivity and Born charges with their ground state (22 atoms, 48 k-points, further k-points of its own for the field's response): 2.6 min on 16 vCPUs (AMD EPYC).", "pydefect, finite-size charge corrections, 13 runs: 2 to 4 s each on 4 vCPUs (AMD EPYC), summing to 34 s.", "Its runs, timed or not, include those on the perfect crystal, and the semilocal search for the defect's structures."]}}